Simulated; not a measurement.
{"film": "amorphous In–Ga–Zn oxide (In:Ga:Zn = 1:3:2)", "defect": "an oxygen vacancy", "method": "Plane-wave PAW DFT in VASP 6.6.1, with the potentials In_d, Ga_d_GW, Zn, O and H, at 450 eV, in a periodic amorphous cell of about 72 metal atoms, made self-consistent at the one k-point (¼, ¼, ¼). Each run begins with a rough one in PBEsol, which in a charged cell gives a BRMIX warning, as it starts from neutral atoms. Every run is a single point at a structure that r²SCAN relaxed in our DFT code, in a cell that a learned potential had quenched. A defect's structure is a minimum from a search about one site. It needn't be the lowest there, nor its charge the stable one. The cell has one defect for about 100 O, and a uniform background cancels any charge. Its O are matched to the perfect film's by the least movement, which also names any vacant site, and a distance from the defect is from the nearest of that site and its H. r²SCAN and LAK are meta-GGAs, and HSE06 is a screened hybrid. A shift is a core electron's binding energy, as XPS sees it, less its element's mean in the perfect cell. An initial-state shift has no hole, and is that of the depth of r²SCAN's 1s level, for the metals too. A shift with the hole comes from the cost in total energy of taking an electron from one atom's O 1s, In 3d, Ga 2p or Zn 2p shell and out of the cell, while the valence electrons relax, without spin, and the atoms and the other core electrons are held. That cost less the 1s level's depth is set against its mean over eight O, or two atoms of that metal, drawn at random from the perfect cell, and the difference is added to the initial-state shift. A defect's cell is aligned with the perfect one on the levels of the half of the atoms that lie furthest from the defect. The atoms described are any hydroxyl's O, the nearest metal to any H on metal and, where electrons are trapped, the nearby metal or pair of metals whose spheres gain most s electrons in r²SCAN. Beside an H, those must also match the metals that hold the electrons in our DFT code. If that leaves no O or no metal, the most changed one is added, which is that within 4 Å whose 1s level the defect moves most, up or down. In, Ga and Zn count as bonded to O within 2.65, 2.35 and 2.5 Å, and to H within 2.45, 2.2 and 2.25, and H to O within 1.3.", "film's_making": "The film is modelled by 8 cubic, periodic and stoichiometric cells of 168 atoms, with no surface and no hydrogen of their own. A learned potential cooled each from a melt, at 10 K/ps from 1,900 to 700 K, at no pressure. r²SCAN relaxed the cells to zero pressure, though a cube keeps a shear stress of about 1 GPa, and aged them: it put a vacancy (neutral, and +2) or a proton at each O, or a hydride beside each metal atom, relaxed, undid that and relaxed again, and kept any form that was over 0.04 eV lower with no O–O or metal–metal bond. A wider search can still find lower ones. A sputtered or ALD film isn't made so, and its structure may differ.", "known_errors": "An initial-state shift can have the wrong sign beside a defect: in our first 450 or so defects, r²SCAN's hole added 0.4 to 1.0 eV at a hydroxyl, and took 0.3 to 1.0 eV from a metal with trapped electrons, 0.2 ± 0.1 from a hydride's metal and 0.1 ± 0.2 from an O beside a vacancy. Beside a charged defect that was alone, with no free carriers, the shifts would be roughly 0.2 eV higher for each positive charge and lower for each negative one, which can be 100% of them, and that isn't added. The few drawn atoms leave the zero of the shifts with a hole unsure by about 0.04 eV, or 8% of a shift of 0.5 eV. In five defects' cells, a cutoff of 600 eV or four k-points moved r²SCAN's shifts by at most 0.01 eV, or 2% of their mean size. Between gases, such shifts were within about 5% of those of PySCF with all electrons, though each metal had only two or three gases. No larger cell was tried, and no second code has repeated a film.", "lab_check": "Against hydroxyls' measured O 1s shifts in eight crystalline hydroxides and oxyhydroxides, r²SCAN's were 14% (0.16 eV) off on average, mostly too small, which passes our bar of 25%. LAK's and HSE06's were 12% off. In amorphous InGaZnO₄, ZnGa₂O₄ and ZnAl₂O₄, seven separations of O 1s from a metal's line, less the same in that metal's own oxide, were 92% (0.23 eV) off in r²SCAN, which misses that bar, though the sources themselves scatter by 0.1 to 0.3 eV. The shifts of metal–metal bonds in GaSe and InSe had the right sign and were 33% too small, but are too few for a test. No shift at a vacancy or a hydride was checked.", "series": "XPS shifts: oxygen vacancies in amorphous In–Ga–Zn oxide (In:Ga:Zn = 1:3:2)", "cell": {"name": "cell 5, site 165", "atoms_with_no_defect": "In12 Ga36 Zn24 O96", "side_Å": 12.89, "film's_density_g/cm³": 5.48}, "charge": "0", "metals_about_the_vacant_site_in_the_perfect_film": "Ga2Zn", "atoms_within_4_Å_of_the_defect_or_described_below,_by_their_numbers_in_this_cell,_xyz_in_Å": "the vacant site: 0.00 0.00 0.00; Ga 44: -1.58 0.32 -0.06; Ga 36: 0.79 -0.79 -1.24; Zn 58: 0.73 -0.29 1.63; O 140: 0.99 -2.48 -0.55; O 153: -2.09 1.84 -0.94; O 142: -2.57 -0.91 -1.22; O 144: -2.55 0.40 1.55; O 77: -0.09 -0.77 -2.91; O 130: 2.38 -0.20 -2.00; O 132: 1.84 1.06 2.58; O 152: -0.29 -1.26 3.10; O 76: 2.21 -1.55 2.14; Ga 41: -1.75 -1.56 -2.82; O 114: 1.04 2.32 -2.68; Zn 63: -1.54 3.55 -0.26; Zn 71: -2.13 -0.48 3.22", "atoms": [{"line": "O 1s of atom 142", "is": "the most changed O within 4 Å", "neighbours_(and_how_many_O_each_metal_has)": "Ga at 1.86 Å (4 O), Ga at 1.92 Å (4 O), Ga at 1.95 Å (3 O)", "from_the_defect_Å": 2.98, "in_the_perfect_film": "Ga at 1.86 Å (4 O), Ga at 1.91 Å (4 O), Ga at 1.93 Å (4 O)", "moved_from_there_Å": 0.08, "initial-state_shift_in_r²SCAN_eV": 0.23, "of_which_the_change_from_the_perfect_film_eV": -0.1, "shift_with_the_hole_eV": {"r²SCAN": 0.27, "LAK": 0.29, "HSE06": 0.29}}, {"line": "Ga 2p of atom 44", "is": "a metal with a share of the trapped electrons", "neighbours": "O at 1.83, 1.88 and 1.95 Å; nearest metal Ga at 2.87 Å", "from_the_defect_Å": 1.61, "in_the_perfect_film": "O at 1.81, 1.85, 1.86 and 1.91 Å; nearest metal Zn at 3.20 Å", "moved_from_there_Å": 0.23, "s_electrons_gained_in_r²SCAN": 0.06, "initial-state_shift_in_r²SCAN_eV": 0.13, "of_which_the_change_from_the_perfect_film_eV": 0.43, "shift_with_the_hole_eV": {"r²SCAN": -0.41, "LAK": -0.39, "HSE06": -0.43}}, {"line": "Ga 2p of atom 36", "is": "a metal with a share of the trapped electrons", "neighbours": "O at 1.84, 1.85 and 1.89 Å; nearest metal Ga at 2.87 Å", "from_the_defect_Å": 1.67, "in_the_perfect_film": "O at 1.82, 1.85, 1.86 and 1.87 Å; nearest metal Ga at 3.09 Å", "moved_from_there_Å": 0.21, "s_electrons_gained_in_r²SCAN": 0.04, "initial-state_shift_in_r²SCAN_eV": 0.2, "of_which_the_change_from_the_perfect_film_eV": 0.45, "shift_with_the_hole_eV": {"r²SCAN": -0.32, "LAK": -0.3, "HSE06": -0.31}}], "other_atoms_within_4_Å": {"columns": "the atom (and its neighbours), its distance from the defect in Å, its initial-state shift in r²SCAN, and the change in that from the perfect film, in eV", "rows": ["Zn 58 (3 O, was 4 O) 1.80 0.78 0.86", "O 140 (Ga2) 2.73 -0.70 0.09", "O 153 (GaZn2) 2.93 -0.68 0.03", "O 144 (InGaZn) 3.01 -0.24 -0.01", "O 77 (Ga2Zn) 3.02 0.11 0.04", "O 130 (InGa2) 3.11 -0.10 -0.06", "O 132 (Ga2Zn) 3.34 -0.20 0.05", "O 152 (InZn3) 3.35 -0.04 0.05", "O 76 (InGaZn2) 3.44 -0.17 0.07", "Ga 41 (4 O) 3.67 -0.19 -0.04", "O 114 (In2Ga) 3.69 -0.84 0.06", "Zn 63 (4 O) 3.87 -0.44 0.03", "Zn 71 (4 O) 3.89 -0.07 -0.03"]}, "initial-state_shifts_in_r²SCAN_of_the_cell's_95_O": {"mean_change_from_the_perfect_film_of_the_10_within_4_Å_eV": 0.02, "greatest_eV": {"here": 1.03, "at_the_same_sites_in_the_perfect_film": 1.03}, "number_over_+0.8_eV": {"here": 2, "at_the_same_sites_in_the_perfect_film": 2}}, "mean_seconds_for_one_hole_on_16_vCPUs,_with_the_last_two_starting_from_r²SCAN's_orbitals": {"the start in PBEsol": 260, "r²SCAN": 426, "LAK": 389, "HSE06": 2744}, "run_times": ["r²SCAN ground state, with core levels and field gradients, in VASP, 2 runs (167 to 168 atoms): 504 to 742 s each on 16 vCPUs (Intel Xeon).", "single points with a core hole in r²SCAN, then LAK, then HSE06, in VASP, 3 runs (167 atoms): 3,300 to 4,788 s each on 16 vCPUs (AMD EPYC, Intel Xeon).", "LAK ground state, with core levels and field gradients, in VASP (167 atoms): 977 s on 16 vCPUs (AMD EPYC).", "HSE06 ground state, with core levels and field gradients, in VASP (167 atoms): 3,216 s on 16 vCPUs (AMD EPYC)."]}